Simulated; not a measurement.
{"formula": "Mn2(SO4)3", "space_group": "C2/c", "property": "refractive index and optical absorption", "method": {"name": "r²SCAN+U by independent particles, moved to HSE06's gap, without excitons, local fields, phonons or spin–orbit coupling", "program": "dft", "known_error": "We have no test on magnets, and in our tests on 54 other crystals with direct gaps over 1.2 eV, it missed the refractive index measured below the gap by 3% on average."}, "notes": ["The onsets share the error of HSE06's gap. In our tests on 44 magnetic insulators of 3d metals, HSE06 missed the measured gap, mostly an edge of absorption, by 0.7 eV on average, and was usually too wide.", "Coordinates of k are in the reciprocal axes of the conventional cell.", "The remaining notes are on the crystal's structure and ground state.", "In our tests on oxides, the gap in r²SCAN with a U missed measured ones by 0.5 eV on average, and was about as often too wide as too narrow.", "r²SCAN+U can choose the wrong magnetic order, or give one to a crystal that really has none."], "caution": "Some of these results are doubtful; see the notes after them.", "values": {"refractive_index_at_long_wavelengths": 1.84, "electronic_permittivity": 3.37, "refractive_index_at_589_nm": 1.93, "refractive_index_at_589_nm_by_polarisation": {"at 27° from c": 1.78, "along b": 1.99, "at 58° from a": 2.0}, "birefringence_at_long_wavelengths": 0.162, "birefringence_at_589_nm": 0.223, "abbe_number": 9.1, "onset_of_direct_absorption_at_1_per_μm_eV": 2.98, "onset_above_band_gap_eV": 0.15, "onset_of_direct_absorption_at_10_per_μm_eV": 3.19, "direct_absorption_at_589_nm_per_μm": 0, "efficiency_of_an_ideal_solar_cell_0.5_μm_thick_by_direct_absorption_percent": 4.8}, "structure": {"cell": {"a": 13.096, "b": 8.309, "c": 9.036, "beta": 120.29}, "sites": [["Mn", "8f", 0.1183, 0.2501, 0.0384], ["S", "4e", 0, 0.0288, 0.25], ["S", "8f", 0.1454, 0.3934, 0.6616], ["O", "8f", 0.0201, 0.3671, 0.6191], ["O", "8f", 0.0571, 0.1247, 0.1779], ["O", "8f", 0.0937, 0.0747, 0.8851], ["O", "8f", 0.1688, 0.4291, 0.1916], ["O", "8f", 0.1712, 0.328, 0.5391], ["O", "8f", 0.2175, 0.3245, 0.8399]], "relaxed_in": "r²SCAN+U (U = 1.7 eV on Mn)", "starting_structure": "a calculated one from the Materials Project"}, "ground_state": {"method": "r²SCAN+U", "program": "dft", "energy_above_hull_meV_per_atom": 42, "magnetic_order": "ferromagnetic"}, "notes_on_the_results": {"notes": ["Every transition is moved up by 1.44 eV, which makes the least direct gap 2.84 eV, as in HSE06. That is also its band gap.", "The transition across r²SCAN+U's least direct gap, at the zone-boundary point k = (1, 0, 0), is forbidden or nearly so: its Kane energy 2|p|²/m is under 0.01 eV. No transition at that point up to 3.0 eV higher has a mean Kane energy of 1 eV.", "The polarisations' onsets lie close together: their spread, from where one reaches 1 per μm to where all do, is 0.05 eV.", "Up to 10 eV, the mean ε₂, smoothed by 0.1 eV, has peaks of 3.3 at 3.8 eV, 1.1 at 4.9 eV, 2.0 at 6.1 eV and 1.1 at 8.4 eV.", "Sunlight (AM1.5G) offers 2.8 mA/cm² above the band gap of 2.84 eV, of which a film 500 nm thick on a mirror, with no reflection at its front, absorbs 2.0. With only the radiative loss of a perfect absorber with that gap, a film's efficiency would be 4.8%. That is as uncertain as the absorption near the edge.", "The shift exceeds the gap that it corrects, so the strength of the absorption near the edge is uncertain. Where that absorption is strong, the index is uncertain too, even at long wavelengths. In a magnet one shift for all transitions is crude, and those within an ion's own shell, which colour many such crystals, are missing.", "The remaining notes are on the crystal's structure and ground state.", "The crystal lies 42 meV per atom above another structure of this formula, one from the Materials Project in space group P2_1/c.", "The gap depends on the magnetic order: on the k-points of the final runs in r²SCAN+U, an order with opposed spins at +3.0 meV per Mn has a gap about 0.4 eV wider than the given order's."]}, "run_times": {"this_property": ["HSE06 single point with band energies (34 atoms, 18 k-points, bands at 4 k-points, spin-polarised): 43 s on 16 vCPUs (AMD EPYC).", "r²SCAN+U single point with independent-particle optics (34 atoms, 96 k-points, 48-point k-mesh for the optics, 243 bands, k·p interpolation between the k-points, spin-polarised): 99 s on 16 vCPUs (AMD EPYC).", "r²SCAN+U single point with independent-particle optics (34 atoms, 96 k-points, 1 k-point for the optics, 63 empty bands, spin-polarised): 50 s on 16 vCPUs (AMD EPYC).", "Together these used 51 vCPU-minutes."]}}